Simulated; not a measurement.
{"formula": "K4MnMo4O15", "space_group": "P-3", "property": "Bader charges", "method": {"name": "r²SCAN+U (U = 1.7 eV on Mn and 2.7 eV on Mo), with Bader's analysis of the density", "program": "our DFT code", "known_error": "In our tests on over 100 crystals, our DFT code's and VASP's mean charges of an element differed by 0.01 e in the median, and by about 0.3 e at most, in perchlorates, where our DFT code's match a calculation with all the electrons."}, "notes": ["Sites are numbered by element in the order of the structure's list, and are given only where an element's atoms differ by 0.05 e or more.", "A Bader charge is not an oxidation state: in a salt it's usually smaller, and in an alloy it also counts how the atoms share the space.", "Our own script averages the atoms' charges, and gives any maximum of the density on a bond between two like atoms of a non-metal or metalloid to those atoms.", "The remaining notes are on the crystal's structure and ground state.", "In our tests on oxides of divalent Mn or Ni, the gap in r²SCAN with a U was mostly too narrow, by up to 1.8 eV.", "r²SCAN+U can choose the wrong magnetic order, or give one to a crystal that really has none."], "values": {"mean_charges_e": {"K": 0.88, "Mn": 1.62, "Mo": 2.76, "O": -1.08}, "charges_of_unlike_sites_e": {"Mo1": 2.8, "Mo2": 2.74, "O1": -1.06, "O2": -1.02, "O3": -1.14, "O4": -1.01, "O5": -1.17}, "mean_basin_volumes_Å3": {"K": 19.5, "Mn": 10.1, "Mo": 10.4, "O": 16.7}}, "structure": {"cell": {"a": 10.374, "c": 8.169}, "sites": [["K", "1a", 0, 0, 0], ["K", "1b", 0, 0, 0.5], ["K", "6g", 0.0889, 0.3917, 0.1384], ["Mn", "2d", "1/3", "2/3", 0.464], ["Mo", "2d", "1/3", "2/3", 0.8599], ["Mo", "6g", 0.0178, 0.3406, 0.6391], ["O", "6g", 0.0085, 0.2172, 0.7916], ["O", "6g", 0.017, 0.2744, 0.4437], ["O", "6g", 0.1409, 0.6361, 0.3388], ["O", "6g", 0.1757, 0.6548, 0.9511], ["O", "6g", 0.1875, 0.519, 0.6622]], "relaxed_in": "r²SCAN+U (U = 1.7 eV on Mn and 2.7 eV on Mo)", "starting_structure": "a calculated one from the Materials Project"}, "ground_state": {"method": "r²SCAN+U", "program": "our DFT code", "energy_above_hull_meV_per_atom": 0, "magnetic_order": "antiferromagnetic"}, "run_times": {"this_property": ["Our DFT code, r²SCAN+U single point with Bader charges (48 atoms, 80 k-points, spin-polarised): 5.7 min on 16 vCPUs (Intel Xeon)."]}}